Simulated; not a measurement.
{"formula": "Ba2LuOsO6", "space_group": "Fm-3m", "property": "magnetic ordering temperature, exchange couplings and magnons", "method": {"name": "r²SCAN linear response, with a classical Monte Carlo", "program": "The DFT code and UppASD 6.0.2", "known_error": "On insulators it came within a fifth of the measured ordering temperature for 10 of 16 in our first test, but within a quarter for only 3 of 11 in a second, where it gave 0.5 to 5 times the measured one."}, "notes": ["These values belong to the calculated collinear order, which may well not be the real one, and another order would have others.", "The spins are turned slightly, with all the electrons free to relax, and the energy is mapped on E = −Σ J e·e over pairs of unit vectors, so a positive J favours parallel spins.", "The response is on a k-mesh of 108 points, with 212 empty bands and a smearing of 0.05 eV.", "The model leaves out anisotropy, which can hold a collinear order against a small gain.", "The Curie–Weiss temperature is much rougher than an ordering temperature, and can have the wrong sign where couplings compete.", "A coupling's neighbours are the number of such pairs that an atom of its first site has, on average.", "With the same couplings, quantum spins S would have mean-field and Curie–Weiss temperatures (S + 1)/S times as large as these classical ones.", "The values leave out spin–orbit coupling.", "The remaining notes are on the crystal's structure and ground state.", "The magnetic orders were compared without spin–orbit coupling, which is strong on Os, and can change which is lowest.", "r²SCAN can choose the wrong magnetic order, or give one to a crystal that really has none."], "caution": "Some of these results are doubtful; see the notes after them.", "values": {"neel_temperature_K": null, "mean_field_temperature_K": null, "curie_weiss_temperature_K": -385, "model_keeps_the_order": false, "magnon_bandwidth_meV": null, "mean_spins_with_what_they_induce_μB": {"Os": 2.85}, "chief_couplings": [{"pair": "Os–Os", "distance_Å": 5.87, "neighbours": 4, "spins": "parallel", "J_meV": -12.3}, {"pair": "Os–Os", "distance_Å": 5.87, "neighbours": 8, "spins": "opposed", "J_meV": -6.8}, {"pair": "Os–Os", "distance_Å": 8.3, "neighbours": 4, "spins": "parallel", "J_meV": 1.0}, {"pair": "Os–Os", "distance_Å": 8.3, "neighbours": 2, "spins": "parallel", "J_meV": 0.6}, {"pair": "Os–Os", "distance_Å": 10.17, "neighbours": 16, "spins": "opposed", "J_meV": -0.09}, {"pair": "Os–Os", "distance_Å": 10.17, "neighbours": 8, "spins": "parallel", "J_meV": -0.04}]}, "structure": {"cell": {"a": 8.3}, "sites": [["Ba", "8c", 0.25, 0.25, 0.25], ["Lu", "4a", 0, 0, 0], ["Os", "4b", 0.5, 0.5, 0.5], ["O", "24e", 0.2629, 0, 0]], "relaxed_in": "r²SCAN", "starting_structure": "a calculated one from the Alexandria database"}, "ground_state": {"method": "r²SCAN", "program": "dft", "energy_above_hull_meV_per_atom": 0, "magnetic_order": "antiferromagnetic"}, "notes_on_the_results": {"notes": ["In this calculation it is an insulator. The moment on O (0.11 μB) counts as induced, and not as a spin.", "All of one atom's couplings add up to: Os +10.9 meV. In such a sum each counts as positive where it favours this order. The model fades them out between 7 and 14 Å, and each sum is of the faded ones, though the chief couplings are given whole. Pairs that the crystal's symmetry relates have different couplings in this order, which no Heisenberg model on a rigid lattice would give. The couplings are therefore averaged, and then add up to: Os +40.2 meV. In the model, parallel spins lie 70 meV per spin above this order, with the structure held.", "In the model this order is stable against every small turn, so no spiral, canting or other order lies lower. That is for the averaged couplings. With those that were calculated, a small turn lowers this order's energy markedly, so a canted state or another order may lie lower.", "In a classical Monte Carlo (UppASD) it orders at 72 K, against 155 K in mean field. Couplings that oppose this order cancel 47% of those that favour it. The Monte Carlo's figure is sensitive to errors in that share.", "Magnons, by UppASD's linear spin-wave theory without anisotropy: their band is 51 meV wide, and long waves travel at 32 km/s in the fastest direction and 11 in the slowest.", "Since the couplings that were calculated leave this order far from stable, neither its ordering temperatures nor its magnons count as values.", "The remaining notes are on the crystal's structure and ground state.", "Without a U, the gap in r²SCAN of a compound with moments on an open d shell can be several times too narrow."]}, "run_times": {"this_property": ["r²SCAN single point (20 atoms, 64 k-points, spin-polarised, light settings): 26 s on 4 vCPUs (Intel Xeon).", "r²SCAN single point with exchange couplings (20 atoms, 108 k-points, spin-polarised): 3.3 min on 16 vCPUs (Intel Xeon).", "UppASD, classical Heisenberg Monte Carlo temperature scan with the model's ground state and spin waves (2 spins and 78 couplings per cell, supercells of some thousands of spins): 24 s on 16 vCPUs (AMD EPYC).", "Together these used 61 vCPU-minutes."]}}